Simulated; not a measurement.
{"formula": "Cs2TcBrCl5", "space_group": "I4mm", "property": "refractive index and optical absorption", "method": {"name": "r²SCAN+rVV10 by independent particles, moved to HSE06's gap, without excitons, local fields, phonons or spin–orbit coupling", "program": "dft", "known_error": "We have no test on magnets, and in our tests on 54 other crystals with direct gaps over 1.2 eV, it missed the refractive index measured below the gap by 3% on average."}, "notes": ["In a magnet one shift for all transitions is crude, and those within an ion's own shell, which colour many such crystals, are missing.", "The onsets share the error of HSE06's gap. In our one test on a magnet of a 4d or 5d metal HSE06's gap was about 2 eV wider than the measured one, and in 44 magnetic insulators of 3d metals it missed by 0.7 eV on average.", "The remaining notes are on the crystal's structure and ground state.", "Without a U, the gap in r²SCAN+rVV10 of a compound with moments on an open d shell can be several times too narrow.", "r²SCAN+rVV10 can choose the wrong magnetic order, or give one to a crystal that really has none."], "values": {"refractive_index_at_long_wavelengths": 1.9, "electronic_permittivity": 3.59, "refractive_index_at_589_nm": 1.96, "refractive_index_at_589_nm_by_polarisation": {"across c": 1.94, "along c": 2.0}, "birefringence_at_long_wavelengths": 0.044, "birefringence_at_589_nm": 0.061, "abbe_number": 16, "onset_of_direct_absorption_at_1_per_μm_eV": 3.36, "onset_above_band_gap_eV": 0.13, "onset_of_direct_absorption_at_10_per_μm_eV": 3.41, "direct_absorption_at_589_nm_per_μm": 0, "efficiency_of_an_ideal_solar_cell_0.5_μm_thick_by_direct_absorption_percent": 1.7}, "structure": {"cell": {"a": 7.302, "c": 10.1}, "sites": [["Cs", "4b", 0, 0.5, 0], ["Tc", "2a", 0, 0, 0.2505], ["Br", "2a", 0, 0, 0.0011], ["Cl", "2a", 0, 0, 0.4852], ["Cl", "8c", 0.2294, 0.2294, 0.2498]], "relaxed_in": "r²SCAN+rVV10", "starting_structure": "a calculated one from the Alexandria database"}, "ground_state": {"method": "r²SCAN+rVV10", "program": "dft", "energy_above_hull_meV_per_atom": 2, "magnetic_order": "antiferromagnetic"}, "notes_on_the_results": {"notes": ["Every transition is moved up by 1.10 eV, which makes the least direct gap 3.22 eV, as in HSE06. That is also its band gap.", "The transition across r²SCAN+rVV10's least direct gap is forbidden or nearly so: its Kane energy 2|p|²/m is under 0.01 eV. The first transition at that point whose mean Kane energy is 1 eV or more lies 1.28 eV higher.", "Up to 10 eV, the mean ε₂, smoothed by 0.1 eV, has 5 peaks, of which the lowest in energy and the most prominent are 0.90 at 3.5 eV, 3.1 at 4.6 eV, 3.5 at 6.7 eV and 2.6 at 7.5 eV."]}, "run_times": {"this_property": ["HSE06 single point with band energies (18 atoms, 18 k-points, bands at 5 k-points, spin-polarised): 54 s on 16 vCPUs (AMD EPYC).", "r²SCAN+rVV10 single point with independent-particle optics (18 atoms, 72 k-points, 180 bands, k·p interpolation between the k-points, spin-polarised): 59 s on 16 vCPUs (AMD EPYC).", "r²SCAN+rVV10 single point with independent-particle optics (18 atoms, 72 k-points, 1 k-point for the optics, 44 empty bands, spin-polarised): 60 s on 16 vCPUs (AMD EPYC).", "Together these used 46 vCPU-minutes."]}}